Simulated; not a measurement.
{"step": "SiF3I* → SiF3* + I*", "face": "δ-Ni₂Si(100)", "about": "Part of a network of reactions for the thermal atomic layer deposition of Ni2Si on itself. The slab was cut from the crystal at rev-vdW-DF2's lattice (a = 5.016, b = 3.715, c = 7.040 Å), and is 6.9 Å thick, with its lowest 44% of atoms held and Ni outermost. In rev-vdW-DF2 it had the lowest surface energy, by only 1 to 3%, of 57 endings of 9 low-index faces that aren't polar, each in its smallest cell, at chemical potentials midway between those of the film's equilibria with its two neighbouring solids. In rev-vdW-DF2's tests of this slab with Cl, CO and an adatom, a finer k-mesh than the energies' moved an energy of adsorption by up to 0.007 eV (0.5%), a wider cell (where the site was the same) by 0.009 eV (0.7%), and more held layers by 0.07 eV (5.0%), where the percentages are of those energies' mean size. The film is taken to be this form of the crystal, though it may grow in another, or be amorphous.", "method": "Plane-wave PAW DFT in our DFT code. rev-vdW-DF2 made the structures and vibrations, from starts that learned potentials proposed, and r²SCAN+rVV10, optB88-vdW and RPBE are single points on those structures. optB88-vdW is close kin to rev-vdW-DF2, so their agreement shows little, and RPBE has no dispersion, so it binds large fragments too weakly. A star marks what is adsorbed. Each fragment is alone in its cell on a clean face, where a film that grows is crowded and rough. Energies are electronic, with no zero-point energy unless they say so. The slab is Ni48Si24, with its lowest 32 atoms held, in a cell of 1.05 nm² by 25 Å, with a dipole correction. Its k-mesh is 2×2 shifted for structures and 3×3 for energies, which are extrapolated from a Gaussian smearing of 0.2 eV. Each energy had a search for lower electronic states. rev-vdW-DF2's also tested for a magnet, and the other methods have spin only where it found one. Wavenumbers are with the slab held still, so by the reduced mass the stretch of a bond to one of its atoms is too low, by up to about half where that atom is much the lighter. Reactants and products are each at their lowest found, and apart, from runs that aren't among those timed here. For a metal complex that any cycle doses, a whole silane, H2, O2, O3 and N2O, that is only among the forms in which it lands from the gas. Free molecules and solids were relaxed in rev-vdW-DF2 too, in cells and meshes of their own, and each method has one cutoff for them and the slab. Atoms count as bonded within 1.22 times the sum of their covalent radii plus 0.1 Å, and hollows of different stacking aren't told apart.", "search": "The learned potential PET-MAD began 18 scans and 40 guesses with the bonds half made, and refined the lowest, which it also tried at 24 other places. Another learned potential climbed from 32 copies of the lowest tops. DFT tried 2 of the lowest paths, and a lower one may exist. Moves between sites and conformers are taken to be faster than the step. One calculator jumped between all these structures, which is the likely cause of any warning on its trajectory's energy.", "known_errors": ["Against 15 barriers of small molecules on Ru, Rh, Ir and NiAl, derived from measurements (three are those of functionals that match molecular beams, one of them RPBE), the mean absolute error was 0.41 eV (46% of the mean size) in rev-vdW-DF2, 0.50 (55%) in r²SCAN+rVV10, 0.35 (39%) in optB88-vdW and 0.16 (18%) in RPBE. On average rev-vdW-DF2 put the 7 from the gas 0.56 eV (77%) too low, the 5 splittings on the surface 0.29 eV (31%) too low and the 3 recombinations 0.28 eV (22%) too high. In rev-vdW-DF2, 29 differences between them of over 0.2 eV (0.87 on average) were 58% off, and 86% had the right sign. So rev-vdW-DF2 missed our pass mark (0.2 eV and 25%, with differences under 50% off and 85% right in sign). RPBE met it. Trends between faces are barely tested. No measured case had a halogen, a precursor or a large ligand, or was on Mo or a silicide.", "A random 162 steps were searched again on PET-MAD alone, about three times as hard and from another seed. In rev-vdW-DF2 its top was over 0.1 eV lower (about 14% of a typical barrier) in 24, and that much higher in 11. Only 10 of the lower ones were converged saddles that lead to the products, and those were at most 0.5 eV lower.", "As a test of the program alone, VASP made r²SCAN+rVV10 single points on the same structures for 1099 steps of smaller fragments without spin. Its barriers differed from our DFT code's by a mean 0.004 eV (0.6% of their mean size), and by at most 0.03."], "outcome": "The top is a saddle that was converged on DFT's forces, with a negative curvature along its mode. DFT relaxations from its two sides gave the structures before and after it. Those could stop at 0.05 eV/Å, so either may be a shelf and no true minimum. It's the highest point of a path of several stages, not all of which DFT followed. ", "top_above_the_reactants_eV": {"rev-vdW-DF2": 0.29, "r²SCAN+rVV10": 0.26, "optB88-vdW": 0.33, "RPBE": 0.43, "range": "0.17 eV, 52% of their mean size (0.07 eV without RPBE)"}, "top_above_the_free_molecule_eV": {"rev-vdW-DF2": -0.5, "r²SCAN+rVV10": -0.7, "optB88-vdW": -0.52, "RPBE": 0.34, "range": "1.04 eV, 202% of their mean size (0.20 eV without RPBE)", "signs": "differ, but only by RPBE's"}, "reaction_energy_eV": {"rev-vdW-DF2": -1.54, "r²SCAN+rVV10": -1.62, "optB88-vdW": -1.48, "RPBE": -1.3, "range": "0.32 eV, 22% of their mean size (0.14 eV without RPBE)", "signs": "agree"}, "rates": {"about": "By transition-state theory, at kT/h over the highest in free energy of the top and the two sides, with no tunnelling, diffusion or count of equivalent paths. Where two fragments meet, a constant is per site, and is to be multiplied by both coverages. The adsorbate's atoms vibrate harmonically on a rigid slab, with imaginary modes and those under 50 cm⁻¹ raised to that, which understates the entropy of what is loosely bound.", "°C": [200, 300, 400], "forward": {"rev-vdW-DF2_zero_point_change_to_the_top_eV": -0.02, "rev-vdW-DF2_prefactor_over_the_top_at_300_°C_per_s": "1.3e+12", "log10_rate_constant_per_s": {"rev-vdW-DF2": [9.1, 9.7, 10.0], "r²SCAN+rVV10": [9.4, 9.9, 10.3], "optB88-vdW": [8.8, 9.4, 9.8], "RPBE": [7.6, 8.4, 9.0], "range": [1.8, 1.5, 1.3], "range_without_RPBE": [0.6, 0.5, 0.5]}}, "backward": {"rev-vdW-DF2_zero_point_change_to_the_top_eV": 0.0, "rev-vdW-DF2_prefactor_over_the_top_at_300_°C_per_s": "3.1e+12", "log10_rate_constant_per_s": {"rev-vdW-DF2": [-7.0, -3.6, -1.2], "r²SCAN+rVV10": [-7.6, -4.1, -1.6], "optB88-vdW": [-6.7, -3.4, -1.0], "RPBE": [-6.0, -2.7, -0.5], "range": [1.6, 1.4, 1.1], "range_without_RPBE": [0.9, 0.7, 0.6]}}, "from_the_gas": {"about": "Of an ideal gas that is trapped at every collision, and then either leaves or takes this step, on 15 sites a nm².", "collisions_per_site_and_s_at_10_Pa": [5500.0, 5000.0, 4600.0], "log10_chance_per_collision": {"rev-vdW-DF2": [-0.1, -0.4, -0.7], "r²SCAN+rVV10": [0.0, 0.0, -0.1], "optB88-vdW": [-0.1, -0.3, -0.6], "RPBE": [-8.3, -7.5, -6.9], "range": [8.3, 7.5, 6.8], "range_without_RPBE": [0.1, 0.4, 0.6]}}}, "in_rev-vdW-DF2": {"apart": {"SiF3I*": "I to 1 Ni", "SiF3*": "Si to 1 Ni; F to 1 Ni", "I*": "I to 2 Ni"}, "along_the_path": {"before": {"eV_against_the_top_on_the_structures_mesh": -0.28, "parting_Si2–I5_Å": 2.44, "bonded": "I to 1 Ni"}, "top": {"eV_against_the_top_on_the_structures_mesh": 0.0, "parting_Si2–I5_Å": 2.5, "bonded": "Si to 1 Ni; I to 1 Ni"}, "after": {"eV_against_the_top_on_the_structures_mesh": -1.47, "parting_Si2–I5_Å": 3.35, "bonded": "F to 1 Ni; Si to 1 Ni; I to 2 Ni"}}, "at_the_top": {"bonds_to_the_slab_Å": {"Si2–Ni(s)": [2.83], "I5–Ni(s)": [2.58]}, "own_bonds_Å": {"F1–Si2": 1.62, "Si2–F3": 1.6, "Si2–F4": 1.59, "Si2–I5": 2.5}, "bader_charge_e": -0.09, "bader_charges_e": {"F1": -0.86, "Si2": 2.78, "F3": -0.84, "F4": -0.86, "I5": -0.31}, "work_function_eV": {"clean": 4.95, "with_it": 4.94}, "d_band_centre_of_the_bonded_atoms_when_clean_eV": -1.33, "largest_move_of_a_slab_atom_Å": 0.16, "wavenumbers_cm-1": "73i 24 31 37 76 94 136 157 207 261 342 414 742 849 900", "structure_Å": "F1 0.00 0.00 2.13; Si2 -0.52 1.47 2.55; F3 -0.38 1.35 4.14; F4 0.54 2.62 2.21; I5 -2.95 2.03 2.50; Ni(s) -1.95 1.80 0.13"}}, "notes": ["SiF3I* is taken as it lands from the gas, with no full bond from its Si to the slab. A form with one may be much lower, and may be the one in which it lands on another face."], "run_times": ["a search for a fragment's poses with the learned potential PET-MAD (77 atoms): 552 s on 16 vCPUs (AMD EPYC).", "a search for a step's saddles with the learned potential PET-MAD (77 atoms): 1,998 s on 16 vCPUs (AMD EPYC).", "rev-vdW-DF2 search for a saddle and its ends in our DFT code, with the learned potential PET-MAD choosing the steps, 2 runs (77 atoms): 566 to 2,147 s each on 16 vCPUs (AMD EPYC, Intel Xeon).", "rev-vdW-DF2 relaxation of a slab in our DFT code (72 atoms): 23 s on 16 vCPUs (AMD EPYC).", "rev-vdW-DF2 single point on a slab in our DFT code, with a search for lower electronic states, 3 runs (72 to 77 atoms): 17 to 412 s each on 16 vCPUs (AMD EPYC, Intel Xeon).", "r²SCAN+rVV10 single point on a slab in our DFT code, with a search for lower electronic states, 2 runs (72 to 77 atoms): 100 to 169 s each on 16 vCPUs (AMD EPYC).", "optB88-vdW single point on a slab in our DFT code, with a search for lower electronic states, 2 runs (72 to 77 atoms): 37 to 55 s each on 16 vCPUs (AMD EPYC).", "RPBE single point on a slab in our DFT code, with a search for lower electronic states, 2 runs (72 to 77 atoms): 30 to 134 s each on 16 vCPUs (AMD EPYC, Intel Xeon).", "searches for saddles and their ends with a learned potential, and not DFT (77 atoms): 20 s on one shared H100.", "rev-vdW-DF2 force constants of an adsorbate by finite differences in our DFT code (77 atoms): 763 s on 16 vCPUs (Intel Xeon)."]}